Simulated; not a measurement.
{"formula": "MoCoRu2", "space_group": "P4/mmm", "property": "relaxed structure and formation energy", "method": {"name": "r²SCAN", "program": "dft", "known_error": "On magnetic metals in our tests, it missed measured formation enthalpies by 0.08 eV per atom and volumes by 2% on average. Its competing phases and elements may have used any of our builds. Put on one zero, their energies agreed within 0.13 meV per atom in nine of ten, but about one magnetic run in fifty ended in another state."}, "notes": ["A learned potential took the relaxation's first steps, and DFT finished it. No distortion of lower symmetry was looked for, except any that an order of spins or orbitals brings, so the crystal may be unstable against one.", "The hull is built from a list of measured and predicted phases of these elements, in the same method. Most of those were relaxed by a learned potential and then loosely by DFT, which in a few left the potential's cell as it was.", "In our tests the cohesive energies of 22 transition metals missed by 0.4 eV per atom on average, and a compound carries its elements' errors in proportion.", "The states at the Fermi level are averaged over about 0.1 eV.", "The formation energy is relative to bcc Mo, ferromagnetic fcc Co (lower in r²SCAN than its usual form) and hcp Ru.", "Our list of phases has no other structure of this formula, so none was compared.", "r²SCAN puts the magnetic metals Cr, Fe and Co too low in energy beside many of their compounds, so one that has been made can seem unstable, most of all where that element is among its competing phases. In our tests, the formation energies of CoSb, Co₂P, Zr₂Co, HfCo₂, FeGe, FeSi and Cr₃Si lay about 0.1 to 0.2 eV per atom above measured ones, but those of Pt's alloys with Cr or Fe (CrPt₃, FePt, FePt₃ and Fe₃Pt) lay about as far below.", "r²SCAN can give a metal moments that are too large, or that the real one lacks, and can choose the wrong order."], "caution": "Some of these results are doubtful; see the notes after them.", "structure": {"cell": {"a": 3.778, "c": 3.717}, "sites": [["Mo", "1a", 0, 0, 0], ["Co", "1c", 0.5, 0.5, 0], ["Ru", "2e", 0, 0.5, 0.5]], "relaxed_in": "r²SCAN", "before_relaxation": {"source": "a calculated one from the Alexandria database", "space_group": "P4/mmm", "cell": {"a": 3.798, "c": 3.743}, "sites": [["Mo", "1a", 0, 0, 0], ["Co", "1c", 0.5, 0.5, 0], ["Ru", "2e", 0, 0.5, 0.5]]}}, "values": {"formation_energy_eV_per_atom": 0.076, "energy_above_hull_meV_per_atom": 109, "cohesive_energy_eV_per_atom": 5.66, "band_gap_eV": 0.0, "states_at_fermi_level_per_eV_per_atom": 0.74, "unenhanced_sommerfeld_coefficient_mJ_per_K2_per_mol_of_atoms": 1.74, "density_g_per_cm3": 11.17, "volume_Å3_per_atom": 13.26, "magnetic_order": "antiferromagnetic", "kind_of_order_is_decided_in_this_method": true, "net_moment_μB_per_formula_unit": 0.0, "dimensions_of_bonding": 3, "is_polar": false, "nearest_neighbours_Å": {"Co–Ru": 2.65, "Mo–Ru": 2.65}, "neighbours": {"Mo": "8 Ru at 2.65 Å and 4 Co at 2.67 Å [cuboctahedron]", "Co": "8 Ru at 2.65 Å and 4 Mo at 2.67 Å [cuboctahedron]", "Ru": "4 Mo at 2.65 Å, 4 Co at 2.65 Å and 4 Ru at 2.67 Å [cuboctahedron]"}, "shortest_distances_of_other_pairs_Å": {"Mo–Mo": 3.72, "Co–Co": 3.72}, "lowest_mixture_of_other_formulas": [{"formula": "MoRu3", "space_group": "P6_3/mmc", "share_of_atoms": 0.667, "formation_energy_eV_per_atom": -0.05, "structure_is_from": "the Materials Project"}, {"formula": "Co", "share_of_atoms": 0.25}, {"formula": "Mo", "share_of_atoms": 0.083}], "energy_above_that_mixture_meV_per_atom": 109}, "notes_on_the_results": {"notes": ["In its magnetic order, a distortion strains the crystal by up to 0.7%, which is averaged out in the structure that is given."]}, "run_times": {"relaxation_and_ground_state": ["The learned potential PET-OMat, first guess at the structure, which DFT may not use (4 atoms): 9 s on 4 vCPUs (Intel Xeon).", "r²SCAN single point, 9 runs: from 9 s (4 atoms, 864 k-points, light settings) to 60 s (8 atoms, 432 k-points, spin-polarised, light settings) on 4 vCPUs (Intel Xeon), summing to 3.8 min.", "r²SCAN single point, 2 runs (spin-polarised): 17 s (16 atoms, 256 k-points, light settings) and 32 s (8 atoms, 2,000 k-points) on 16 vCPUs (AMD EPYC).", "r²SCAN relaxation (4 atoms, 686 k-points, spin-polarised, 5 steps): 26 s on 4 vCPUs (Intel Xeon).", "r²SCAN relaxation, 4 runs (spin-polarised): from 16 s (4 atoms, 4,000 k-points, 5 steps) to 44 s (8 atoms, 2,000 k-points, 4 steps) on 16 vCPUs (AMD EPYC), summing to 1.7 min.", "r²SCAN single point (8 atoms, 432 k-points, spin-polarised, light settings): 67 s on 4 vCPUs (Intel Xeon).", "r²SCAN single point with band energies (8 atoms, 2,000 k-points, bands at 342 k-points, spin-polarised): 34 s on 16 vCPUs (AMD EPYC).", "Together these used 72 vCPU-minutes."]}}